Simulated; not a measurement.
{"formula": "Mg2AuAl3", "space_group": "P6_3/mmc", "property": "electric field gradients and quadrupole couplings", "method": {"name": "r²SCAN", "program": "dft", "known_error": "These runs use's own PAW data, which differ from the ground state's."}, "notes": ["The gradients are for atoms at rest. Vzz is the tensor's principal value of largest size. A coupling is the size of eQVzz/h, for the isotope's tabulated quadrupole moment Q (Stone, IAEA, INDC(NDS)-0833, 2021).", "Spin–orbit coupling is left out, which can move the gradients at and beside Au. In our tests it moved some heavy elements' by next to nothing, and Bi's in Bi₂Se₃ by over half."], "caution": "Some of these results are doubtful; see the notes after them.", "structure": {"cell": {"a": 5.382, "c": 8.464}, "sites": [["Mg", "4f", "1/3", "2/3", 0.0677], ["Au", "2a", 0, 0, 0], ["Al", "6h", 0.8284, 0.6568, 0.25]], "relaxed_in": "r²SCAN", "starting_structure": "a calculated one from the Alexandria database"}, "values": {"sites": {"Mg": {"Vzz_1e21_V_per_m2": -0.5, "asymmetry": 0.0, "isotope": "25Mg", "quadrupole_coupling_size_MHz": 2.41, "highest_NQR_line_MHz": 0.724}, "Au": {"Vzz_1e21_V_per_m2": -14.9, "asymmetry": 0.0, "Vzz_axis": "along c", "isotope": "197Au", "quadrupole_coupling_size_MHz": 197, "highest_NQR_line_MHz": 98.7}, "Al": {"Vzz_1e21_V_per_m2": 0.55, "asymmetry": 0.63, "isotope": "27Al", "quadrupole_coupling_size_MHz": 1.93, "highest_NQR_line_MHz": 0.544}}}, "ground_state": {"method": "r²SCAN", "program": "dft", "energy_above_hull_meV_per_atom": 10, "magnetic_order": "none"}, "notes_on_the_results": {"notes": ["By Löwdin's projections in the DFT code, Au's d orbitals hold 9.58 electrons, and dxy + dx²−y² − (dxz + dyz)/2 − dz² is +0.09, with z along the axis of Vzz. These counts move charge from anions to cations, so they compare only between sites with like neighbours, and to about 0.03 electron. A positive imbalance makes Vzz more positive, but uneven p orbitals, which aren't counted, often outweigh it.", "The gradient at Au is less sure than the known error says. Those of linear gold(I) were 11 to 38% too small, and those of square-planar gold(III) up to 1.9 mm/s off, most of all where the measured one is near zero.", "At Mg and Al, a coarser mesh of k-points may change the gradient by up to a quarter, or by 0.04 × 10²¹ V/m² where it is small."]}, "run_times": {"this_property": ["r²SCAN single point with electric field gradients (12 atoms, 1,152 k-points): 22 s on 4 vCPUs (Intel Xeon).", "r²SCAN single point with electric field gradients on a coarser k-mesh as a check (12 atoms, 486 k-points): 9 s on 4 vCPUs (Intel Xeon).", "r²SCAN single point (12 atoms, 486 k-points): 16 s on 4 vCPUs (AMD EPYC).", "Together these used 3.1 vCPU-minutes."]}}